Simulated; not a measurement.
{"material": "YGe on GaSb(110)", "family": "metallic compounds on III–V and II–VI semiconductors", "design": {"semiconductor": "GaSb", "face": "(110)", "contact": "YGe"}, "name": "YGe on GaSb(110)", "semiconductor": "GaSb", "semiconductor_face": "(110)", "contact": "YGe", "contact_structure": "CrB type", "contact_space_group": "Cmcm", "spin": "none, so any magnetic order is left out", "terminating_element": null, "segregated_element": null, "method": "Periodic cells of alternating semiconductor and contact, each with two interfaces and its own orientation of the contact, which takes the strain. The learned potential PET-MAD chose each cell's endings and arrangement. Our DFT code then relaxed all but the semiconductor's middle in r²SCAN (PAW, 480 eV). A barrier joins r²SCAN's Fermi level to the bulk's HSE06 band edges through the electrostatic potential in that middle, with spin–orbit coupling in the valence edge. It and the interface energy are means of the cell's two interfaces. The interface energy is against the bulk semiconductor and the strained contact, whose strain energy is the learned potential's, at the chemical potentials given, and against the pure element for any added atoms. A relaxation has settled once its forces are under 0.12 eV/Å and the next step promises under 0.03 eV, or once they are under 0.35 eV/Å and two steps have gained under 0.03 eV.", "check_against_measurements": {"summary": "This method failed its comparison with measurements on such contacts. Against 47 published barriers of cleanly laid contacts on III–V crystals, nearly all pure metals and two on an antimony-covered face, it was 0.30 eV off (root mean square), and 0.19 eV too low on average. The difference between two contacts on one crystal was 0.22 eV off, which is worse than the 0.17 eV of predicting none, though the difference between two semiconductors under one metal did beat that. These compounds, the ordered alloys and interface energies are unchecked. So these values are this method's, and aren't known to be a real contact's.", "properties": {}}, "notes": ["every interface is clean and at 0 K; the search lets the outer 3 to 4 Å of each crystal mix, which for a reactive metal can take up most or all of the contact, as that may be only 11 Å thick", "the search is short and can miss the lowest arrangement, and the barriers have no image lowering or band bending", "the k-mesh is shifted to leave out the zone's centre, so states at a band's very edge aren't sampled; a negative barrier means that the Fermi level lies in the band, and its size is rough", "VASP supplied the band edges' small steps from the k-mesh to the true extrema, and the spin–orbit shift"], "caution": "Some of these results are doubtful; see the notes after them.", "electron_barrier_eV": 0.35, "hole_barrier_eV": 0.19, "hse06_band_gap_eV": 0.54, "interface_energy_J_per_m2": 0.29, "values_are": "means over the cells", "cells_without_a_result": 0, "barrier_standard_error_eV": 0.1, "barrier_standard_error_is": "from the 0.14 eV by which such a contact's cells usually scatter", "chemical_potentials_against_the_elements_eV": {"Ga": -0.23, "Sb": -0.23, "Y": -1.0, "Ge": -1.0}, "cells": [{"contact_face": "(130)", "contact_strains_percent": [3.6, 3.4], "area_angstrom2": 106.4, "formula": "Ga55Ge24Sb56Y33", "electron_barrier_eV": 0.34, "hole_barrier_eV": 0.19, "interface_energy_J_per_m2": 0.2, "k_mesh": [4, 2, 1], "largest_force_eV_per_angstrom": 0.1, "relaxation_settled": true, "thickest_mixed_layer_angstrom": 2.2, "contact_atoms": 57, "contact_atoms_over_3.6_angstrom_from_the_semiconductors": 32, "structure_from_the_learned_potential": {"lattice_angstrom": [[8.672, 0.0, 0.0], [0.0, 12.264, 0.0], [1.013, -2.941, 43.151]], "species": ["Y", "Y", "Y", "Y", "Y", "Y", "Ge", "Ge", "Ge", "Ge", "Ge", "Ge", "Y", "Y", "Y", "Y", "Y", "Y", "Ga", "Sb", "Ga", "Sb", "Y", "Ga", "Sb", "Sb", "Y", "Ga", "Sb", "Ga", "Sb", "Ga", "Ga", "Ga", "Sb", "Sb", "Ga", "Sb", "Ga", "Sb", "Sb", "Sb", "Ga", "Ga", "Ga", "Sb", "Ga", "Sb", "Ga", "Sb", "Sb", "Ga", "Sb", "Sb", "Sb", "Sb", "Ga", "Ga", "Ga", "Ga", "Sb", "Sb", "Sb", "Sb", "Ga", "Ga", "Ga", "Ga", "Sb", "Sb", "Sb", "Sb", "Ga", "Ga", "Ga", "Ga", "Sb", "Sb", "Sb", "Sb", "Ga", "Ga", "Ga", "Ga", "Sb", "Sb", "Sb", "Sb", "Ga", "Ga", "Ga", "Ga", "Sb", "Sb", "Sb", "Sb", "Ga", "Ga", "Ga", "Ga", "Sb", "Ga", "Ga", "Ga", "Sb", "Sb", "Ga", "Sb", "Ga", "Sb", "Sb", "Ga", "Ga", "Ga", "Sb", "Sb", "Ga", "Sb", "Ga", "Sb", "Ga", "Sb", "Sb", "Ga", "Y", "Ga", "Sb", "Sb", "Ga", "Sb", "Sb", "Ga", "Y", "Y", "Y", "Y", "Y", "Y", "Ge", "Ge", "Ge", "Ge", "Ge", "Ge", "Y", "Y", "Y", "Y", "Y", "Y", "Ge", "Ge", "Ge", "Ge", "Ge", "Ge", "Y", "Y", "Y", "Y", "Y", "Y", "Ge", "Ge", "Ge", "Ge", "Ge", "Ge"], "cartesian_positions_angstrom": [[8.407, 2.285, -19.462], [8.389, 6.416, -19.419], [8.384, 10.504, -19.369], [5.068, 4.399, -19.005], [5.04, 0.212, -18.977], [5.02, 8.438, -18.948], [1.859, 4.4, -18.476], [1.718, 8.44, -18.383], [1.72, 0.293, -18.392], [6.3, 2.328, -17.409], [6.353, 6.378, -17.265], [6.373, 10.407, -17.202], [3.12, 2.356, -16.741], [2.996, 10.506, -16.607], [3.073, 6.421, -16.576], [8.28, 4.209, -16.498], [8.347, 8.396, -16.23], [8.324, 0.467, -16.237], [5.211, 8.468, -15.833], [5.182, 0.378, -15.641], [6.346, 2.992, -14.553], [0.731, 5.957, -14.379], [6.298, 6.182, -14.304], [1.444, 3.049, -14.319], [0.698, 10.621, -14.269], [3.921, 4.377, -14.189], [6.237, 10.415, -13.806], [3.291, 9.735, -13.633], [6.387, 1.356, -12.26], [4.1, 11.99, -12.172], [2.051, 1.569, -12.083], [8.675, 12.173, -12.01], [4.243, 6.072, -11.859], [0.091, 6.564, -11.849], [6.403, 7.901, -11.849], [2.376, 7.931, -11.781], [6.54, 2.938, -9.959], [8.671, 4.635, -9.942], [2.14, 3.04, -9.845], [4.362, 4.492, -9.769], [0.016, 10.715, -9.759], [4.332, 10.905, -9.684], [6.444, 9.299, -9.588], [2.268, 9.293, -9.564], [8.658, 6.069, -7.653], [6.545, 1.579, -7.631], [4.34, 6.088, -7.61], [2.147, 1.57, -7.613], [8.676, 12.269, -7.597], [2.162, 7.614, -7.553], [6.5, 7.628, -7.557], [4.354, 0.104, -7.516], [0.0, 10.731, -5.42], [0.0, 4.599, -5.42], [4.336, 10.731, -5.42], [4.336, 4.599, -5.42], [2.168, 3.066, -5.42], [2.168, 9.198, -5.42], [6.504, 3.066, -5.42], [6.504, 9.198, -5.42], [2.168, 1.533, -3.252], [2.168, 7.665, -3.252], [6.504, 1.533, -3.252], [6.504, 7.665, -3.252], [4.336, 6.132, -3.252], [4.336, 0.0, -3.252], [0.0, 6.132, -3.252], [0.0, 0.0, -3.252], [4.336, 4.599, -1.084], [4.336, 10.731, -1.084], [0.0, 4.599, -1.084], [0.0, 10.731, -1.084], [6.504, 9.198, -1.084], [6.504, 3.066, -1.084], [2.168, 9.198, -1.084], [2.168, 3.066, -1.084], [6.504, 7.665, 1.084], [6.504, 1.533, 1.084], [2.168, 7.665, 1.084], [2.168, 1.533, 1.084], [0.0, 0.0, 1.084], [0.0, 6.132, 1.084], [4.336, 0.0, 1.084], [4.336, 6.132, 1.084], [0.0, 10.731, 3.252], [0.0, 4.599, 3.252], [4.336, 10.731, 3.252], [4.336, 4.599, 3.252], [2.168, 3.066, 3.252], [2.168, 9.198, 3.252], [6.504, 3.066, 3.252], [6.504, 9.198, 3.252], [2.168, 1.533, 5.42], [2.168, 7.665, 5.42], [6.504, 1.533, 5.42], [6.504, 7.665, 5.42], [4.336, 6.132, 5.42], [4.336, 0.0, 5.42], [0.0, 6.132, 5.42], [0.0, 0.0, 5.42], [4.322, 10.69, 7.53], [6.498, 3.109, 7.539], [6.534, 9.202, 7.568], [2.138, 3.091, 7.597], [8.667, 4.621, 7.606], [0.028, 10.735, 7.615], [2.162, 9.141, 7.645], [4.319, 4.621, 7.65], [4.187, 0.148, 9.516], [6.469, 1.502, 9.615], [6.582, 7.601, 9.674], [0.054, 0.027, 9.787], [0.066, 6.049, 9.864], [4.363, 6.152, 9.876], [2.124, 1.723, 9.88], [2.178, 7.654, 9.894], [6.486, 9.431, 11.51], [4.254, 10.793, 11.555], [6.522, 3.236, 11.592], [0.029, 10.812, 12.07], [2.178, 9.184, 12.116], [0.08, 4.578, 12.141], [4.496, 4.963, 12.329], [3.932, 2.243, 12.719], [1.066, 1.49, 12.924], [6.769, 5.653, 13.746], [6.622, 1.594, 13.8], [6.269, 8.45, 13.904], [4.78, 11.662, 13.929], [2.37, 7.863, 14.554], [2.434, 3.41, 15.064], [2.278, 11.769, 15.066], [7.892, 11.406, 15.261], [7.998, 3.597, 15.687], [4.563, 5.708, 15.775], [8.211, 7.409, 15.778], [4.565, 9.632, 16.073], [4.617, 1.383, 16.129], [1.396, 9.691, 16.455], [1.289, 1.352, 16.586], [1.322, 5.454, 16.83], [5.987, 11.6, 17.777], [5.867, 3.532, 17.8], [5.864, 7.538, 17.84], [2.627, 7.562, 18.312], [2.67, 11.637, 18.336], [2.645, 3.445, 18.358], [7.986, 9.594, 18.727], [7.952, 1.398, 18.728], [7.944, 5.497, 18.832], [4.698, 1.435, 19.248], [4.689, 5.523, 19.226], [4.706, 9.582, 19.234], [0.6, 3.427, 20.584], [0.621, 7.569, 20.57], [0.64, 11.631, 20.511], [5.994, 3.466, 21.017], [5.992, 7.55, 21.035], [6.031, 11.63, 21.005], [2.705, 1.415, 21.488], [2.679, 5.515, 21.507], [2.7, 9.579, 21.496], [8.091, 1.427, 21.914], [8.07, 5.518, 21.96], [8.076, 9.57, 21.922], [3.993, 3.472, 23.29], [3.98, 7.536, 23.318], [4.023, 11.631, 23.253]]}, "structure_relaxed_in_r2scan": {"lattice_angstrom": [[8.672, 0.0, 0.0], [0.0, 12.264, 0.0], [1.004, -2.935, 43.137]], "species": ["Y", "Y", "Y", "Y", "Y", "Y", "Ge", "Ge", "Ge", "Ge", "Ge", "Ge", "Y", "Y", "Y", "Y", "Y", "Y", "Ga", "Sb", "Ga", "Sb", "Y", "Ga", "Sb", "Sb", "Y", "Ga", "Sb", "Ga", "Sb", "Ga", "Ga", "Ga", "Sb", "Sb", "Ga", "Sb", "Ga", "Sb", "Sb", "Sb", "Ga", "Ga", "Ga", "Sb", "Ga", "Sb", "Ga", "Sb", "Sb", "Ga", "Sb", "Sb", "Sb", "Sb", "Ga", "Ga", "Ga", "Ga", "Sb", "Sb", "Sb", "Sb", "Ga", "Ga", "Ga", "Ga", "Sb", "Sb", "Sb", "Sb", "Ga", "Ga", "Ga", "Ga", "Sb", "Sb", "Sb", "Sb", "Ga", "Ga", "Ga", "Ga", "Sb", "Sb", "Sb", "Sb", "Ga", "Ga", "Ga", "Ga", "Sb", "Sb", "Sb", "Sb", "Ga", "Ga", "Ga", "Ga", "Sb", "Ga", "Ga", "Ga", "Sb", "Sb", "Ga", "Sb", "Ga", "Sb", "Sb", "Ga", "Ga", "Ga", "Sb", "Sb", "Ga", "Sb", "Ga", "Sb", "Ga", "Sb", "Sb", "Ga", "Y", "Ga", "Sb", "Sb", "Ga", "Sb", "Sb", "Ga", "Y", "Y", "Y", "Y", "Y", "Y", "Ge", "Ge", "Ge", "Ge", "Ge", "Ge", "Y", "Y", "Y", "Y", "Y", "Y", "Ge", "Ge", "Ge", "Ge", "Ge", "Ge", "Y", "Y", "Y", "Y", "Y", "Y", "Ge", "Ge", "Ge", "Ge", "Ge", "Ge"], "cartesian_positions_angstrom": [[8.417, 2.273, -19.468], [8.386, 6.383, -19.44], [8.388, 10.502, -19.396], [5.038, 4.392, -19.022], [5.058, 0.208, -18.937], [5.03, 8.433, -18.978], [1.864, 4.382, -18.454], [1.746, 8.42, -18.393], [1.748, 0.273, -18.382], [6.293, 2.355, -17.441], [6.322, 6.356, -17.279], [6.419, 10.38, -17.268], [3.15, 2.352, -16.732], [3.047, 10.471, -16.619], [3.096, 6.407, -16.608], [8.253, 4.208, -16.535], [8.346, 8.374, -16.302], [8.234, 0.368, -16.346], [5.279, 8.416, -15.943], [5.1, 0.376, -15.54], [6.346, 2.959, -14.553], [0.77, 5.935, -14.386], [6.361, 6.159, -14.322], [1.404, 3.065, -14.302], [0.689, 10.629, -14.261], [3.919, 4.452, -14.176], [6.218, 10.303, -13.924], [3.25, 9.81, -13.599], [6.374, 1.394, -12.205], [4.127, 12.015, -12.196], [2.053, 1.57, -12.078], [8.665, 12.184, -12.016], [4.23, 6.061, -11.847], [0.097, 6.572, -11.848], [6.371, 7.868, -11.836], [2.375, 7.945, -11.798], [6.554, 2.948, -9.944], [8.676, 4.642, -9.928], [2.137, 3.037, -9.838], [4.363, 4.487, -9.761], [0.007, 10.708, -9.769], [4.333, 10.917, -9.696], [6.43, 9.294, -9.584], [2.272, 9.296, -9.567], [8.659, 6.074, -7.65], [6.547, 1.585, -7.625], [4.336, 6.087, -7.611], [2.141, 1.563, -7.609], [8.667, 12.262, -7.602], [2.16, 7.621, -7.549], [6.497, 7.629, -7.551], [4.356, 0.102, -7.522], [0.0, 10.731, -5.42], [0.0, 4.599, -5.42], [4.336, 10.731, -5.42], [4.336, 4.599, -5.42], [2.168, 3.066, -5.42], [2.168, 9.198, -5.42], [6.504, 3.066, -5.42], [6.504, 9.198, -5.42], [2.168, 1.533, -3.252], [2.168, 7.665, -3.252], [6.504, 1.533, -3.252], [6.504, 7.665, -3.252], [4.336, 6.132, -3.252], [4.336, 0.0, -3.252], [0.0, 6.132, -3.252], [0.0, 0.0, -3.252], [4.336, 4.599, -1.084], [4.336, 10.731, -1.084], [0.0, 4.599, -1.084], [0.0, 10.731, -1.084], [6.504, 9.198, -1.084], [6.504, 3.066, -1.084], [2.168, 9.198, -1.084], [2.168, 3.066, -1.084], [6.504, 7.665, 1.084], [6.504, 1.533, 1.084], [2.168, 7.665, 1.084], [2.168, 1.533, 1.084], [0.0, 0.0, 1.084], [0.0, 6.132, 1.084], [4.336, 0.0, 1.084], [4.336, 6.132, 1.084], [0.0, 10.731, 3.252], [0.0, 4.599, 3.252], [4.336, 10.731, 3.252], [4.336, 4.599, 3.252], [2.168, 3.066, 3.252], [2.168, 9.198, 3.252], [6.504, 3.066, 3.252], [6.504, 9.198, 3.252], [2.168, 1.533, 5.42], [2.168, 7.665, 5.42], [6.504, 1.533, 5.42], [6.504, 7.665, 5.42], [4.336, 6.132, 5.42], [4.336, 0.0, 5.42], [0.0, 6.132, 5.42], [0.0, 0.0, 5.42], [4.317, 10.694, 7.537], [6.503, 3.106, 7.542], [6.53, 9.204, 7.564], [2.139, 3.087, 7.593], [8.674, 4.622, 7.601], [0.025, 10.731, 7.611], [2.161, 9.139, 7.65], [4.319, 4.618, 7.643], [4.159, 0.148, 9.529], [6.453, 1.494, 9.62], [6.598, 7.593, 9.659], [0.058, 0.031, 9.776], [0.078, 6.04, 9.861], [4.37, 6.159, 9.851], [2.103, 1.735, 9.882], [2.179, 7.661, 9.903], [6.51, 9.415, 11.506], [4.278, 10.784, 11.562], [6.496, 3.249, 11.578], [0.036, 10.844, 12.086], [2.179, 9.201, 12.143], [0.095, 4.513, 12.1], [4.52, 5.023, 12.327], [3.961, 2.314, 12.732], [1.123, 1.502, 12.977], [6.837, 5.622, 13.73], [6.632, 1.628, 13.798], [6.268, 8.398, 13.885], [4.883, 11.664, 13.92], [2.343, 7.819, 14.584], [2.413, 3.443, 15.122], [2.315, 11.782, 15.165], [7.884, 11.438, 15.3], [7.972, 3.601, 15.725], [4.619, 5.667, 15.741], [8.153, 7.428, 15.827], [4.563, 9.644, 16.068], [4.584, 1.372, 16.141], [1.403, 9.68, 16.438], [1.238, 1.342, 16.623], [1.304, 5.455, 16.844], [5.979, 11.594, 17.762], [5.859, 3.551, 17.791], [5.832, 7.518, 17.837], [2.653, 7.565, 18.296], [2.695, 11.628, 18.347], [2.639, 3.44, 18.378], [7.988, 9.608, 18.725], [7.927, 1.376, 18.732], [7.946, 5.494, 18.859], [4.691, 1.446, 19.268], [4.687, 5.502, 19.259], [4.71, 9.573, 19.256], [0.58, 3.417, 20.562], [0.618, 7.583, 20.534], [0.634, 11.625, 20.504], [5.996, 3.455, 21.011], [5.994, 7.55, 21.03], [6.038, 11.628, 20.994], [2.7, 1.409, 21.484], [2.653, 5.522, 21.489], [2.693, 9.573, 21.496], [8.103, 1.421, 21.915], [8.078, 5.499, 21.97], [8.088, 9.57, 21.933], [3.971, 3.485, 23.252], [3.976, 7.543, 23.294], [4.021, 11.622, 23.226]]}}, {"contact_face": "(010)", "contact_strains_percent": [3.4, 1.1], "area_angstrom2": 106.4, "formula": "Ga52Ge36Sb55Y37", "electron_barrier_eV": 0.36, "hole_barrier_eV": 0.18, "interface_energy_J_per_m2": 0.38, "rough_electron_barriers_at_the_semiconductors_upper_and_lower_faces_from_the_field_in_its_middle_eV": [0.43, 0.28], "k_mesh": [4, 2, 1], "largest_force_eV_per_angstrom": 0.051, "relaxation_settled": true, "thickest_mixed_layer_angstrom": 0.8, "contact_atoms": 73, "contact_atoms_over_3.6_angstrom_from_the_semiconductors": 53, "structure_from_the_learned_potential": {"lattice_angstrom": [[8.672, 0.0, 0.0], [0.0, 12.264, 0.0], [-0.014, 2.407, 45.41]], "species": ["Y", "Y", "Y", "Y", "Y", "Y", "Ge", "Ge", "Ge", "Ge", "Ge", "Ge", "Ge", "Ge", "Ge", "Ge", "Ge", "Ge", "Y", "Y", "Y", "Y", "Y", "Y", "Sb", "Y", "Ga", "Ga", "Ga", "Sb", "Sb", "Sb", "Sb", "Ga", "Ga", "Ga", "Sb", "Sb", "Sb", "Sb", "Ga", "Ga", "Sb", "Sb", "Ga", "Ga", "Ga", "Sb", "Sb", "Ga", "Sb", "Sb", "Ga", "Ga", "Ga", "Ga", "Sb", "Sb", "Sb", "Sb", "Sb", "Sb", "Ga", "Ga", "Ga", "Ga", "Sb", "Sb", "Sb", "Sb", "Ga", "Ga", "Ga", "Ga", "Sb", "Sb", "Sb", "Sb", "Ga", "Ga", "Ga", "Ga", "Sb", "Sb", "Sb", "Sb", "Ga", "Ga", "Ga", "Ga", "Sb", "Sb", "Sb", "Sb", "Ga", "Ga", "Ga", "Ga", "Sb", "Sb", "Sb", "Sb", "Ga", "Ga", "Ga", "Ga", "Ga", "Ga", "Sb", "Sb", "Ga", "Ga", "Sb", "Sb", "Ga", "Ga", "Sb", "Sb", "Sb", "Sb", "Ga", "Ga", "Ga", "Ga", "Sb", "Sb", "Sb", "Sb", "Ga", "Ga", "Sb", "Sb", "Y", "Y", "Y", "Y", "Y", "Y", "Ge", "Ge", "Ge", "Ge", "Ge", "Ge", "Ge", "Ge", "Ge", "Ge", "Ge", "Ge", "Y", "Y", "Y", "Y", "Y", "Y", "Y", "Y", "Y", "Y", "Y", "Y", "Ge", "Ge", "Ge", "Ge", "Ge", "Ge", "Ge", "Ge", "Ge", "Ge", "Ge", "Ge", "Y", "Y", "Y", "Y", "Y", "Y"], "cartesian_positions_angstrom": [[8.624, 1.284, -19.951], [4.408, 1.283, -19.95], [4.365, 9.356, -19.859], [8.667, 9.355, -19.859], [4.371, 5.363, -19.863], [8.659, 5.363, -19.862], [2.18, 11.354, -19.477], [2.178, 3.42, -19.423], [6.517, 11.453, -19.358], [6.514, 3.357, -19.321], [2.178, 7.35, -19.267], [6.514, 7.386, -19.245], [2.178, 1.283, -18.05], [2.178, 5.304, -17.562], [6.514, 5.318, -17.552], [2.179, 9.344, -17.518], [6.514, 9.449, -17.505], [6.514, 1.049, -17.444], [0.148, 11.478, -17.055], [4.208, 11.478, -17.056], [4.369, 3.224, -16.808], [8.656, 3.223, -16.811], [4.371, 7.328, -16.643], [8.652, 7.33, -16.642], [2.178, 1.186, -15.42], [6.515, 0.284, -14.566], [2.178, 8.682, -14.522], [6.515, 8.585, -14.423], [6.514, 3.341, -14.421], [8.635, 5.072, -14.241], [4.394, 5.074, -14.24], [4.393, 10.372, -14.168], [8.634, 10.373, -14.168], [2.178, 3.556, -13.99], [4.344, 12.227, -12.056], [8.685, 12.229, -12.054], [2.177, 1.589, -12.029], [6.513, 1.715, -11.967], [2.178, 7.689, -11.94], [6.514, 7.661, -11.873], [8.683, 6.19, -11.806], [4.344, 6.189, -11.805], [8.675, 10.779, -9.802], [4.343, 10.778, -9.802], [2.173, 9.236, -9.802], [6.509, 9.24, -9.769], [2.174, 2.982, -9.75], [0.039, 4.56, -9.735], [4.31, 4.559, -9.736], [6.511, 3.111, -9.665], [2.172, 7.698, -7.614], [6.508, 7.68, -7.604], [0.008, 12.25, -7.598], [4.335, 12.25, -7.598], [4.332, 6.145, -7.587], [0.013, 6.146, -7.586], [6.507, 1.504, -7.572], [2.171, 1.507, -7.567], [0.0, 10.731, -5.42], [0.0, 4.599, -5.42], [4.336, 10.731, -5.42], [4.336, 4.599, -5.42], [2.168, 3.066, -5.42], [2.168, 9.198, -5.42], [6.504, 3.066, -5.42], [6.504, 9.198, -5.42], [2.168, 1.533, -3.252], [2.168, 7.665, -3.252], [6.504, 1.533, -3.252], [6.504, 7.665, -3.252], [4.336, 6.132, -3.252], [4.336, 0.0, -3.252], [0.0, 6.132, -3.252], [0.0, 0.0, -3.252], [4.336, 4.599, -1.084], [4.336, 10.731, -1.084], [0.0, 4.599, -1.084], [0.0, 10.731, -1.084], [6.504, 9.198, -1.084], [6.504, 3.066, -1.084], [2.168, 9.198, -1.084], [2.168, 3.066, -1.084], [6.504, 7.665, 1.084], [6.504, 1.533, 1.084], [2.168, 7.665, 1.084], [2.168, 1.533, 1.084], [0.0, 0.0, 1.084], [0.0, 6.132, 1.084], [4.336, 0.0, 1.084], [4.336, 6.132, 1.084], [0.0, 10.731, 3.252], [0.0, 4.599, 3.252], [4.336, 10.731, 3.252], [4.336, 4.599, 3.252], [2.168, 3.066, 3.252], [2.168, 9.198, 3.252], [6.504, 3.066, 3.252], [6.504, 9.198, 3.252], [2.168, 1.533, 5.42], [2.168, 7.665, 5.42], [6.504, 1.533, 5.42], [6.504, 7.665, 5.42], [4.336, 6.132, 5.42], [4.336, 0.0, 5.42], [0.0, 6.132, 5.42], [0.0, 0.0, 5.42], [6.5, 9.251, 7.572], [2.164, 9.252, 7.572], [8.67, 4.551, 7.574], [4.333, 4.551, 7.574], [6.502, 3.017, 7.606], [2.166, 3.017, 7.607], [4.332, 10.781, 7.612], [8.668, 10.781, 7.612], [8.668, 6.265, 9.576], [4.332, 6.266, 9.576], [2.164, 7.733, 9.722], [6.5, 7.733, 9.723], [6.498, 1.543, 9.846], [2.163, 1.543, 9.846], [4.332, 12.162, 9.925], [8.668, 12.163, 9.925], [6.497, 3.589, 11.693], [2.161, 3.589, 11.693], [8.666, 5.16, 12.017], [4.329, 5.16, 12.017], [0.002, 10.455, 12.086], [4.338, 10.455, 12.086], [2.17, 8.787, 12.227], [6.506, 8.787, 12.227], [6.509, 1.408, 13.29], [2.173, 1.407, 13.29], [0.001, 7.76, 14.363], [4.337, 7.76, 14.363], [0.002, 3.562, 14.678], [4.337, 3.562, 14.678], [0.004, 11.9, 14.78], [4.34, 11.9, 14.78], [2.171, 5.693, 15.341], [6.507, 5.692, 15.341], [2.17, 9.802, 15.368], [6.506, 9.802, 15.368], [6.503, 1.648, 15.895], [2.167, 1.648, 15.895], [2.169, 7.761, 17.056], [6.505, 7.761, 17.055], [2.171, 3.804, 17.246], [6.507, 3.804, 17.247], [6.506, 11.726, 17.306], [2.17, 11.727, 17.308], [0.003, 5.777, 17.668], [4.339, 5.777, 17.668], [4.34, 9.732, 17.7], [0.004, 9.732, 17.7], [0.001, 1.628, 17.858], [4.337, 1.628, 17.858], [2.17, 3.688, 20.156], [6.506, 3.689, 20.16], [2.169, 7.759, 20.114], [6.505, 7.758, 20.115], [2.17, 11.825, 20.201], [6.506, 11.827, 20.2], [-0.001, 5.736, 20.674], [4.337, 5.736, 20.674], [-0.0, 9.782, 20.713], [4.337, 9.782, 20.713], [-0.004, 1.632, 20.77], [4.341, 1.632, 20.769], [-0.002, 3.678, 22.52], [4.336, 3.678, 22.52], [-0.001, 7.763, 22.536], [4.336, 7.763, 22.536], [-0.003, 11.823, 22.574], [4.338, 11.824, 22.574], [6.504, 5.731, 23.092], [2.168, 5.725, 23.074], [6.504, 9.783, 23.127], [2.168, 9.781, 23.128], [6.504, 1.619, 23.108], [2.167, 1.623, 23.082]]}, "structure_relaxed_in_r2scan": {"lattice_angstrom": [[8.672, 0.0, 0.0], [0.0, 12.264, 0.0], [-0.005, 2.394, 45.441]], "species": ["Y", "Y", "Y", "Y", "Y", "Y", "Ge", "Ge", "Ge", "Ge", "Ge", "Ge", "Ge", "Ge", "Ge", "Ge", "Ge", "Ge", "Y", "Y", "Y", "Y", "Y", "Y", "Sb", "Y", "Ga", "Ga", "Ga", "Sb", "Sb", "Sb", "Sb", "Ga", "Ga", "Ga", "Sb", "Sb", "Sb", "Sb", "Ga", "Ga", "Sb", "Sb", "Ga", "Ga", "Ga", "Sb", "Sb", "Ga", "Sb", "Sb", "Ga", "Ga", "Ga", "Ga", "Sb", "Sb", "Sb", "Sb", "Sb", "Sb", "Ga", "Ga", "Ga", "Ga", "Sb", "Sb", "Sb", "Sb", "Ga", "Ga", "Ga", "Ga", "Sb", "Sb", "Sb", "Sb", "Ga", "Ga", "Ga", "Ga", "Sb", "Sb", "Sb", "Sb", "Ga", "Ga", "Ga", "Ga", "Sb", "Sb", "Sb", "Sb", "Ga", "Ga", "Ga", "Ga", "Sb", "Sb", "Sb", "Sb", "Ga", "Ga", "Ga", "Ga", "Ga", "Ga", "Sb", "Sb", "Ga", "Ga", "Sb", "Sb", "Ga", "Ga", "Sb", "Sb", "Sb", "Sb", "Ga", "Ga", "Ga", "Ga", "Sb", "Sb", "Sb", "Sb", "Ga", "Ga", "Sb", "Sb", "Y", "Y", "Y", "Y", "Y", "Y", "Ge", "Ge", "Ge", "Ge", "Ge", "Ge", "Ge", "Ge", "Ge", "Ge", "Ge", "Ge", "Y", "Y", "Y", "Y", "Y", "Y", "Y", "Y", "Y", "Y", "Y", "Y", "Ge", "Ge", "Ge", "Ge", "Ge", "Ge", "Ge", "Ge", "Ge", "Ge", "Ge", "Ge", "Y", "Y", "Y", "Y", "Y", "Y"], "cartesian_positions_angstrom": [[8.62, 1.294, -19.965], [4.405, 1.293, -19.964], [4.359, 9.37, -19.871], [8.666, 9.37, -19.871], [4.366, 5.384, -19.901], [8.659, 5.384, -19.901], [2.176, 11.379, -19.491], [2.176, 3.42, -19.466], [6.512, 11.467, -19.348], [6.512, 3.375, -19.352], [2.176, 7.361, -19.277], [6.512, 7.39, -19.246], [2.176, 1.308, -18.04], [2.176, 5.3, -17.557], [6.512, 5.332, -17.547], [2.176, 9.394, -17.523], [6.512, 9.492, -17.548], [6.513, 1.115, -17.518], [0.145, 11.506, -17.07], [4.207, 11.506, -17.071], [4.346, 3.255, -16.843], [8.679, 3.256, -16.844], [4.362, 7.321, -16.666], [8.662, 7.32, -16.667], [2.176, 1.151, -15.396], [6.512, 0.358, -14.644], [2.176, 8.708, -14.477], [6.511, 8.616, -14.386], [6.511, 3.358, -14.41], [8.636, 5.068, -14.229], [4.387, 5.068, -14.229], [4.399, 10.402, -14.168], [8.624, 10.402, -14.167], [2.176, 3.521, -13.994], [4.339, 12.197, -12.046], [8.681, 12.198, -12.046], [2.174, 1.575, -12.028], [6.51, 1.662, -11.974], [2.174, 7.688, -11.913], [6.51, 7.649, -11.864], [8.686, 6.179, -11.784], [4.334, 6.179, -11.783], [8.674, 10.763, -9.794], [4.342, 10.763, -9.794], [2.172, 9.222, -9.78], [6.508, 9.222, -9.763], [2.172, 2.965, -9.738], [0.039, 4.541, -9.73], [4.305, 4.541, -9.73], [6.508, 3.087, -9.676], [2.171, 7.685, -7.603], [6.507, 7.675, -7.599], [0.004, 12.248, -7.594], [4.337, 12.248, -7.595], [4.334, 6.136, -7.588], [0.008, 6.136, -7.588], [6.506, 1.502, -7.568], [2.17, 1.497, -7.556], [0.0, 10.731, -5.42], [0.0, 4.599, -5.42], [4.336, 10.731, -5.42], [4.336, 4.599, -5.42], [2.168, 3.066, -5.42], [2.168, 9.198, -5.42], [6.504, 3.066, -5.42], [6.504, 9.198, -5.42], [2.168, 1.533, -3.252], [2.168, 7.665, -3.252], [6.504, 1.533, -3.252], [6.504, 7.665, -3.252], [4.336, 6.132, -3.252], [4.336, 0.0, -3.252], [0.0, 6.132, -3.252], [0.0, 0.0, -3.252], [4.336, 4.599, -1.084], [4.336, 10.731, -1.084], [0.0, 4.599, -1.084], [0.0, 10.731, -1.084], [6.504, 9.198, -1.084], [6.504, 3.066, -1.084], [2.168, 9.198, -1.084], [2.168, 3.066, -1.084], [6.504, 7.665, 1.084], [6.504, 1.533, 1.084], [2.168, 7.665, 1.084], [2.168, 1.533, 1.084], [0.0, 0.0, 1.084], [0.0, 6.132, 1.084], [4.336, 0.0, 1.084], [4.336, 6.132, 1.084], [0.0, 10.731, 3.252], [0.0, 4.599, 3.252], [4.336, 10.731, 3.252], [4.336, 4.599, 3.252], [2.168, 3.066, 3.252], [2.168, 9.198, 3.252], [6.504, 3.066, 3.252], [6.504, 9.198, 3.252], [2.168, 1.533, 5.42], [2.168, 7.665, 5.42], [6.504, 1.533, 5.42], [6.504, 7.665, 5.42], [4.336, 6.132, 5.42], [4.336, 0.0, 5.42], [0.0, 6.132, 5.42], [0.0, 0.0, 5.42], [6.503, 9.249, 7.571], [2.167, 9.249, 7.57], [8.672, 4.543, 7.568], [4.336, 4.543, 7.568], [6.504, 3.016, 7.59], [2.168, 3.015, 7.591], [4.335, 10.786, 7.623], [8.671, 10.786, 7.623], [8.673, 6.253, 9.56], [4.336, 6.253, 9.56], [2.168, 7.731, 9.714], [6.504, 7.731, 9.714], [6.503, 1.559, 9.839], [2.167, 1.558, 9.84], [4.335, 12.177, 9.932], [8.671, 12.177, 9.932], [6.502, 3.576, 11.714], [2.166, 3.576, 11.714], [8.67, 5.158, 12.017], [4.335, 5.158, 12.017], [0.002, 10.454, 12.087], [4.338, 10.454, 12.087], [2.17, 8.795, 12.209], [6.506, 8.795, 12.209], [6.509, 1.363, 13.26], [2.173, 1.362, 13.262], [0.003, 7.747, 14.37], [4.339, 7.747, 14.37], [0.003, 3.543, 14.69], [4.34, 3.543, 14.69], [0.003, 11.904, 14.806], [4.341, 11.904, 14.806], [2.171, 5.659, 15.373], [6.507, 5.659, 15.373], [2.172, 9.808, 15.402], [6.508, 9.808, 15.399], [6.507, 1.658, 15.878], [2.171, 1.658, 15.881], [2.171, 7.765, 17.09], [6.507, 7.766, 17.093], [2.171, 3.799, 17.269], [6.507, 3.797, 17.267], [6.508, 11.756, 17.289], [2.171, 11.754, 17.292], [0.003, 5.794, 17.694], [4.339, 5.794, 17.694], [4.34, 9.721, 17.73], [0.002, 9.721, 17.73], [0.003, 1.641, 17.86], [4.34, 1.641, 17.86], [2.171, 3.688, 20.192], [6.507, 3.691, 20.191], [2.171, 7.782, 20.137], [6.507, 7.776, 20.138], [2.171, 11.844, 20.225], [6.507, 11.85, 20.222], [-0.0, 5.734, 20.686], [4.342, 5.734, 20.686], [0.001, 9.803, 20.732], [4.342, 9.803, 20.733], [-0.001, 1.634, 20.762], [4.344, 1.635, 20.762], [0.001, 3.684, 22.549], [4.341, 3.684, 22.55], [0.006, 7.771, 22.543], [4.336, 7.77, 22.544], [-0.002, 11.841, 22.61], [4.344, 11.841, 22.611], [6.507, 5.73, 23.099], [2.171, 5.735, 23.07], [6.507, 9.812, 23.133], [2.171, 9.809, 23.149], [6.507, 1.625, 23.11], [2.171, 1.622, 23.09]]}}], "notes_on_the_results": {"notes": ["the chemical potentials given are in the middle of the range that the two crystals allow; the search could add or remove atoms at those, as if from a reservoir, and the interface energy includes what that gained; had the two crystals been their only source, with pure elements left over, the same cells would give about 0.7 J/m², or less if those elements reacted in turn", "in 1 of its 2 cells the two crystals have mixed, so the interface isn't abrupt: the barrier there is that of the mixed layer found, and not of the contact's own crystal and face, and the interface energy includes the heat of that reaction, as far as this thin cell and short search let it go", "the calculated gap is 0.2 to 0.4 eV narrower than the measured one"]}, "run_times": ["structure search with the learned potential PET-MAD, 2 runs (168 to 180 atoms): 605 to 683 s each on 16 vCPUs (AMD EPYC, Intel Xeon).", "r²SCAN relaxation in our DFT code, 2 runs (168 to 180 atoms): 205 to 266 s each on 60 vCPUs (AMD EPYC).", "r²SCAN single point in our DFT code (168 atoms): 445 s on 60 vCPUs (AMD EPYC).", "r²SCAN single point in our DFT code (180 atoms): 175 s on 60 vCPUs (AMD EPYC)."]}